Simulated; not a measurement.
{"step": "Hf(NH)I3* → HfNI3* + H*", "face": "HfN(100)", "about": "Part of a network of reactions for the thermal atomic layer deposition of HfN on itself. The slab was cut from the crystal at rev-vdW-DF2's lattice (a = 4.529 Å), and is 6.9 Å thick, with its lowest 50% of atoms held and Hf and N outermost. In rev-vdW-DF2 it had the lowest surface energy of 6 endings with the film's own formula, of 6 low-index faces that aren't polar, each in its smallest cell. In rev-vdW-DF2's tests of this slab with Cl, CO and an adatom, a finer k-mesh than the energies' moved an energy of adsorption by up to 0.02 eV (1.1%), a wider cell (where the site was the same) by 0.01 eV (0.6%), and more held layers by 0.07 eV (3.0%), where the percentages are of those energies' mean size. Its low work function can bring the program's warning of density in the vacuum, but 7.5 Å more vacuum moved the energies of NH₃, NH₂ and Br by at most 0.001 eV (0.1% of their binding). Vibrations are taken on a rigid slab, so by the reduced mass the stretch of a bond to one of its N, other than H's, can be a quarter or more too low.", "method": "Plane-wave PAW DFT in our DFT code. rev-vdW-DF2 made the structures and vibrations, from starts that learned potentials proposed, and r²SCAN+rVV10, optB88-vdW and RPBE are single points on those structures. optB88-vdW is close kin to rev-vdW-DF2, so their agreement shows little, and RPBE has no dispersion, so it binds large fragments too weakly. A star marks what is adsorbed. Each fragment is alone in its cell on a clean face, where a film that grows is crowded and rough. Energies are electronic, with no zero-point energy unless they say so. The slab is Hf40N40, with its lowest 40 atoms held, in a cell of 1.03 nm² by 25 Å, with a dipole correction. Its k-mesh is 2×2 shifted for structures and 3×3 for energies, which are extrapolated from a Gaussian smearing of 0.2 eV. Each energy had a search for lower electronic states. rev-vdW-DF2's also tested for a magnet, and the other methods have spin only where it found one. Wavenumbers are with the slab held still, so by the reduced mass the stretch of a bond to one of its atoms is too low, by up to about half where that atom is much the lighter. Reactants and products are each at their lowest found, and apart, from runs that aren't among those timed here. Atoms count as bonded within 1.22 times the sum of their covalent radii plus 0.1 Å, and hollows of different stacking aren't told apart.", "search": "The learned potential PET-MAD began 18 scans and 40 guesses with the bonds half made, and refined the lowest, which it also tried at 24 other places. Another learned potential climbed from 32 copies of the lowest tops. DFT tried 2 of the lowest paths, and a lower one may exist. Moves between sites and conformers are taken to be faster than the step. One calculator jumped between all these structures, which is the likely cause of any warning on its trajectory's energy.", "known_errors": ["Against 15 barriers of small molecules on Ru, Rh, Ir and NiAl, derived from measurements (three are those of functionals that match molecular beams, one of them RPBE), the mean absolute error was 0.41 eV (46% of the mean size) in rev-vdW-DF2, 0.50 (55%) in r²SCAN+rVV10, 0.35 (39%) in optB88-vdW and 0.16 (18%) in RPBE. On average rev-vdW-DF2 put the 7 from the gas 0.56 eV (77%) too low, the 5 splittings on the surface 0.29 eV (31%) too low and the 3 recombinations 0.28 eV (22%) too high. In rev-vdW-DF2, 29 differences between them of over 0.2 eV (0.87 on average) were 58% off, and 86% had the right sign. So rev-vdW-DF2 missed our pass mark (0.2 eV and 25%, with differences under 50% off and 85% right in sign). RPBE met it. Trends between faces are barely tested. No measured case had a halogen, a precursor or a large ligand, or was on Mo or a silicide.", "In all 26 whole reactions that were checked against tabulated enthalpies (of metal halides, carbonyls and RuO₄), all four methods put the way from the gaseous precursor to the film too far uphill, by a mean 1.6 to 1.9 eV a molecule (47% to 57% of the mean size). Their spread doesn't show this error, and how it's shared among the steps is unknown.", "A random 162 steps were searched again on PET-MAD alone, about three times as hard and from another seed. In rev-vdW-DF2 its top was over 0.1 eV lower (about 14% of a typical barrier) in 24, and that much higher in 11. Only 10 of the lower ones were converged saddles that lead to the products, and those were at most 0.5 eV lower.", "As a test of the program alone, VASP made r²SCAN+rVV10 single points on the same structures for 1099 steps of smaller fragments without spin. Its barriers differed from our DFT code's by a mean 0.004 eV (0.6% of their mean size), and by at most 0.03."], "outcome": "The top is a saddle that was converged on DFT's forces, with a negative curvature along its mode. DFT relaxations from its two sides gave the structures before and after it. Those could stop at 0.05 eV/Å, so either may be a shelf and no true minimum.", "top_above_the_reactants_eV": {"rev-vdW-DF2": 1.78, "r²SCAN+rVV10": 1.79, "optB88-vdW": 1.76, "RPBE": 1.84, "range": "0.08 eV, 4% of their mean size (0.03 eV without RPBE)"}, "reaction_energy_eV": {"rev-vdW-DF2": 0.37, "r²SCAN+rVV10": 0.14, "optB88-vdW": 0.22, "RPBE": 0.23, "range": "0.23 eV, 96% of their mean size (0.23 eV without RPBE)", "signs": "agree"}, "rates": {"about": "By transition-state theory, at kT/h over the highest in free energy of the top and the two sides, with no tunnelling, diffusion or count of equivalent paths. Where two fragments meet, a constant is per site, and is to be multiplied by both coverages. The adsorbate's atoms vibrate harmonically on a rigid slab, with imaginary modes and those under 50 cm⁻¹ raised to that, which understates the entropy of what is loosely bound.", "°C": [200, 300, 400], "forward": {"rev-vdW-DF2_zero_point_change_to_the_top_eV": -0.14, "rev-vdW-DF2_prefactor_over_the_top_at_300_°C_per_s": "5.0e+12", "log10_rate_constant_per_s": {"rev-vdW-DF2": [-4.8, -1.7, 0.5], "r²SCAN+rVV10": [-5.0, -1.9, 0.3], "optB88-vdW": [-4.5, -1.5, 0.6], "RPBE": [-5.4, -2.2, 0.0], "range": [0.9, 0.7, 0.6], "range_without_RPBE": [0.5, 0.4, 0.3]}}, "backward": {"rev-vdW-DF2_zero_point_change_to_the_top_eV": -0.03, "rev-vdW-DF2_prefactor_over_the_top_at_300_°C_per_s": "6.0e+12", "log10_rate_constant_per_s": {"rev-vdW-DF2": [-1.9, 0.7, 2.5], "r²SCAN+rVV10": [-4.6, -1.5, 0.6], "optB88-vdW": [-3.3, -0.5, 1.5], "RPBE": [-4.1, -1.1, 1.0], "range": [2.7, 2.2, 1.9], "range_without_RPBE": [2.7, 2.2, 1.9]}}}, "in_rev-vdW-DF2": {"apart": {"Hf(NH)I3*": "Hf to 4 Hf and 1 N; I to 1 Hf (×3); N to 1 Hf", "HfNI3*": "Hf to 4 Hf and 1 N; I to 1 Hf (×3); N to 1 Hf", "H*": "H to 1 Hf"}, "along_the_path": {"before": {"eV_against_the_top_on_the_structures_mesh": -1.73, "parting_N5–H6_Å": 1.02, "bonded": "Hf to 4 Hf and 1 N; I to 1 Hf (×3); N to 1 Hf"}, "top": {"eV_against_the_top_on_the_structures_mesh": 0.0, "parting_N5–H6_Å": 1.55, "bonded": "Hf to 4 Hf and 1 N; I to 1 Hf (×3); N to 1 Hf; H to 1 Hf"}, "after": {"eV_against_the_top_on_the_structures_mesh": -1.18, "parting_N5–H6_Å": 3.63, "bonded": "Hf to 4 Hf and 1 N; I to 1 Hf (×3); N to 1 Hf; H to 1 Hf"}}, "at_the_top": {"bonds_to_the_slab_Å": {"Hf1–N(s)": [2.15], "Hf1–Hf(s)": [3.0, 3.23, 3.31, 3.42], "I2–Hf(s)": [2.97], "I3–Hf(s)": [2.98], "I4–Hf(s)": [2.99], "N5–Hf(s)": [2.02], "H6–Hf(s)": [2.01]}, "own_bonds_Å": {"Hf1–I2": 2.89, "Hf1–I3": 3.08, "Hf1–I4": 2.88, "Hf1–N5": 1.93}, "bader_charge_e": -1.41, "bader_charges_e": {"Hf1": 1.83, "I2": -0.58, "I3": -0.64, "I4": -0.58, "N5": -1.29, "H6": -0.14}, "work_function_eV": {"clean": 2.87, "with_it": 4.11}, "d_band_centre_of_the_bonded_atoms_when_clean_eV": 1.44, "largest_move_of_a_slab_atom_Å": 0.37, "wavenumbers_cm-1": "1370i 30 41 47 61 72 84 90 98 115 118 157 167 259 561 657 819 1180", "structure_Å": "Hf1 0.00 0.00 2.25; I2 -1.17 -2.56 2.91; I3 2.66 -1.39 2.91; I4 1.35 2.46 2.89; N5 -1.73 0.86 2.19; H6 -2.23 2.25 1.72; Hf(s) -1.97 0.96 0.19; Hf(s) 1.20 1.92 -0.04; Hf(s) 2.25 -1.21 -0.03; Hf(s) -0.88 -2.23 -0.03; N(s) 0.15 -0.15 0.11"}}, "run_times": ["a search for a fragment's poses with the learned potential PET-MAD (86 atoms): 517 s on 16 vCPUs (AMD EPYC).", "a search for a step's saddles with the learned potential PET-MAD (86 atoms): 621 s on 16 vCPUs (Intel Xeon).", "rev-vdW-DF2 search for a saddle and its ends in our DFT code, with the learned potential PET-MAD choosing the steps (86 atoms): 1,573 s on 16 vCPUs (Intel Xeon).", "rev-vdW-DF2 relaxation of a slab in our DFT code (80 atoms): 41 s on 16 vCPUs (AMD EPYC).", "rev-vdW-DF2 single point on a slab in our DFT code, with a search for lower electronic states, 3 runs (80 to 86 atoms): 50 to 852 s each on 16 vCPUs (AMD EPYC, Intel Xeon).", "r²SCAN+rVV10 single point on a slab in our DFT code, with a search for lower electronic states, 2 runs (80 to 86 atoms): 185 to 256 s each on 16 vCPUs (AMD EPYC).", "optB88-vdW single point on a slab in our DFT code, with a search for lower electronic states, 2 runs (80 to 86 atoms): 68 to 87 s each on 16 vCPUs (AMD EPYC, Intel Xeon).", "RPBE single point on a slab in our DFT code, with a search for lower electronic states, 2 runs (80 to 86 atoms): 60 to 64 s each on 16 vCPUs (AMD EPYC).", "searches for saddles and their ends with a learned potential, and not DFT (86 atoms): 15 s on one shared H100.", "rev-vdW-DF2 force constants of an adsorbate by finite differences in our DFT code (86 atoms): 1,345 s on 16 vCPUs (Intel Xeon)."]}